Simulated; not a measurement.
{"formula": "Ge3N4", "space_group": "Fd-3m", "property": "point defect", "of": {"defect": "N vacancy"}, "method": {"name": "DD-RSH-CAM supercell at one k-point, with the atoms held where r²SCAN left them after a search in PBEsol, and corrected for its size", "program": "VASP 6.6.1, with our DFT code for the band gap and the permittivities, and pydefect 0.10.1 for the correction", "known_error": "Seven anion vacancies' levels were 0.2 eV from measured ones on average."}, "notes": ["Charges from +3 to −1 were calculated, in a supercell of 84 atoms whose images lie 10.1 Å apart. There, at one mean-value k-point, away from Γ, VASP relaxed twelve defect structures with PBEsol, and then, with r²SCAN, the best at each charge that the defect held. A relaxation stops, often at its first step in the second functional, once it is predicted to gain under 4 meV more in the first or 8 meV in the second, and that gain is counted. One that runs out of steps may have up to 50 meV left. The size correction (after Kumagai and Oba) uses a static permittivity of 14.8.", "The remaining notes are on the crystal's structure and ground state.", "The gap in r²SCAN is typically 20 to 30% too narrow, by our tests."], "caution": "Some of these results are doubtful; see the notes after them.", "values": {"host_band_gap_eV": 3.83, "stable_charges": [3, 2, 1, 0, -1], "transition_levels": [{"charges": "+3/+2", "above_valence_band_eV": 1.1, "below_conduction_band_eV": 2.74}, {"charges": "+2/+1", "above_valence_band_eV": 1.23, "below_conduction_band_eV": 2.61}, {"charges": "+1/0", "above_valence_band_eV": 3.1, "below_conduction_band_eV": 0.73}, {"charges": "0/-1", "above_valence_band_eV": 3.24, "below_conduction_band_eV": 0.59}]}, "structure": {"origin_choice": 2, "cell": {"a": 8.215}, "sites": [["Ge", "8a", 0.125, 0.125, 0.125], ["Ge", "16d", 0.5, 0.5, 0.5], ["N", "32e", 0.2581, 0.2581, 0.2581]], "relaxed_in": "r²SCAN", "starting_structure": "a calculated one from the Materials Project"}, "ground_state": {"method": "r²SCAN", "program": "our DFT code", "energy_above_hull_meV_per_atom": 108, "magnetic_order": "none"}, "notes_on_the_results": {"notes": ["VASP then ran DD-RSH-CAM on five of the defect's structures and on the perfect cell, with the atoms held. Those are the states that were stable in r²SCAN or might become so, and the hybrid hasn't tested any other charge. The valence-band top is the perfect cell's highest level, moved by r²SCAN's step from its k-point to the true top, and the gap of 3.8 eV is DD-RSH-CAM's by our DFT code. DD-RSH-CAM's share of exact exchange falls from 100% at short range to 16% at long range, which is the inverse of the crystal's electronic permittivity, and is half way between at 0.3 Å.", "As the Fermi level rises through the gap, the defect's charge goes from +3 to +2, then +1, then 0, then −1. (+3/+2) lies 1.10 eV above the valence-band top and 2.74 eV below the conduction-band bottom. (+2/+1) lies 1.23 eV above the valence-band top and 2.61 eV below the conduction-band bottom. (+1/0) lies 3.10 eV above the valence-band top and 0.73 eV below the conduction-band bottom. (0/−1) lies 3.24 eV above the valence-band top and 0.59 eV below the conduction-band bottom.", "Counting from the valence-band top, the study from r²SCAN's energies, in HSE06's gap of 3.4 eV, has (+3/+2) at 0.74 eV; (+2/+1) at 0.92 eV; (+1/0) at 2.76 eV; (0/−1) at 3.02 eV. That puts (+3/+2) 2.70 eV, (+2/+1) 2.52 eV, (+1/0) 0.68 eV and (0/−1) 0.42 eV below HSE06's conduction-band bottom.", "At a charge of +3, its 4 nearest Ge (at first 1.89 to 1.99 Å away) move by 0.2 to 0.5 Å outwards. At a charge of +2, with one unpaired electron and 42% of the atoms' spin on one Ge, its 4 nearest Ge (at first 1.89 to 1.99 Å away) move about 0.15 Å outwards. At a charge of +1, its 4 nearest Ge (at first 1.89 to 1.99 Å away) move by up to 0.1 Å outwards and 0.1 Å inwards. At a charge of 0, with one unpaired electron and 35% of the atoms' spin on three Ge, its 4 nearest Ge (at first 1.89 to 1.99 Å away) move by under 0.05 Å on average. At a charge of −1, its 4 nearest Ge (at first 1.89 to 1.99 Å away) move about 0.05 Å inwards.", "The charges +2 and 0 are stable by 0.07 eV at most, which is within this method's error, so they may not all be stable.", "The remaining notes are on the crystal's structure and ground state.", "The crystal lies 108 meV per atom above another structure of this formula, one from the Materials Project in space group P31c."]}, "run_times": {"this_property": ["Our DFT code, r²SCAN DFPT permittivity and Born charges with their ground state (14 atoms, 5×5×5 k-mesh, further k-points of its own for the field's response): 10 s on 16 vCPUs (AMD EPYC).", "Our DFT code, RPA@r²SCAN dielectric matrix at one q-point with its ground state (14 atoms, 4 k-points, 1,244 empty bands, 150 eV screening cutoff): 7 s on 16 vCPUs (AMD EPYC).", "Our DFT code, DD-RSH-CAM single point (14 atoms, 4×4×4 k-mesh): 9 s on 16 vCPUs (AMD EPYC).", "Our DFT code, DD-RSH-CAM's screened stand-in single point with band energies (14 atoms, 4×4×4 k-mesh, bands at 1 k-point): 22 s on 16 vCPUs (AMD EPYC).", "Our DFT code, r²SCAN single point (14 atoms, 4×4×4 k-mesh): 5 s on 4 vCPUs (AMD EPYC).", "Our DFT code, HSE06 single point with band energies (14 atoms, 4×4×4 k-mesh, bands at 1 k-point): 16 s on 16 vCPUs (AMD EPYC).", "Our DFT code, r²SCAN single point with band energies (14 atoms, 5×5×5 k-mesh, bands at 4 k-points): 6 s on 4 vCPUs (AMD EPYC).", "Our DFT code, r²SCAN DFPT Γ-point phonons, permittivity and Born charges with their ground state (14 atoms, 5×5×5 k-mesh, further k-points of its own for the field's response): 42 s on 4 vCPUs (AMD EPYC 9R45).", "pydefect, finite-size charge corrections, 18 runs: 2 to 4 s each on 4 vCPUs, summing to 45 s.", "Its runs, timed or not, include those on the perfect crystal, and the semilocal search for the defect's structures."]}}